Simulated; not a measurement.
{"formula": "FeTaTe3", "space_group": "P2_1/m", "property": "electric field gradients and quadrupole couplings", "method": {"name": "r²SCAN+rVV10", "program": "dft", "known_error": "In our tests on 74 crystals, none a known magnet or with a U, 83 quadrupole couplings lay typically 10% from the measured ones, but small ones can be far off, and in four salts with nearly degenerate d orbitals Fe's Mössbauer splittings were mostly 1.6 to 3 times too large."}, "notes": ["The gradients are for atoms at rest. Vzz is the tensor's principal value of largest size. A coupling is the size of eQVzz/h, for the isotope's tabulated quadrupole moment Q (Stone, IAEA, INDC(NDS)-0833, 2021). A site's number counts its element's sites in the structure's order.", "Spin–orbit coupling is left out, which can move the gradients at and beside Ta and Te. In our tests it moved some heavy elements' by next to nothing, and Bi's in Bi₂Se₃ by over half.", "The gradients are those of the magnetic state, whose order, uneven filling of the orbitals or slight distortion can give a site a gradient or an asymmetry that the structure's symmetry forbids. Where it makes a site's atoms differ, the largest is given. An NQR line leaves out the hyperfine field of that order, which would split it.", "The remaining notes are on the crystal's structure and ground state.", "r²SCAN's large moments can open a gap in a chalcogenide or pnictide of Fe, Co or Ni that is really a metal, as FeSe is, though a real gap may also be over twice as wide.", "r²SCAN+rVV10 can choose the wrong magnetic order, or give one to a crystal that really has none."], "caution": "Some of these results are doubtful; see the notes after them.", "values": {"sites": {"Fe": {"Vzz_1e21_V_per_m2": -6.77, "asymmetry": 0.28}, "Ta": {"Vzz_1e21_V_per_m2": 6.26, "asymmetry": 0.17, "Vzz_axis": "along b", "isotope": "181Ta", "quadrupole_coupling_size_MHz": 480, "highest_NQR_line_MHz": 102}, "Te1": {"Vzz_1e21_V_per_m2": -9.35, "asymmetry": 0.02}, "Te2": {"Vzz_1e21_V_per_m2": -10.1, "asymmetry": 0.47}, "Te3": {"Vzz_1e21_V_per_m2": -18.5, "asymmetry": 0.92}}}, "structure": {"cell": {"a": 7.623, "b": 3.691, "c": 10.413, "beta": 114.04}, "sites": [["Fe", "2e", 0.0339, 0.25, 0.402], ["Ta", "2e", 0.9609, 0.25, 0.8009], ["Te", "2e", 0.2287, 0.25, 0.6782], ["Te", "2e", 0.3237, 0.25, 0.3385], ["Te", "2e", 0.7864, 0.25, 0.0006]], "relaxed_in": "r²SCAN+rVV10", "starting_structure": "a calculated one from the Materials Project"}, "ground_state": {"method": "r²SCAN+rVV10", "program": "dft", "energy_above_hull_meV_per_atom": 0, "magnetic_order": "antiferromagnetic"}, "notes_on_the_results": {"notes": ["By Löwdin's projections, Ta's d orbitals hold 4.05 electrons, and dxy + dx²−y² − (dxz + dyz)/2 − dz² is +0.01, with z along the axis of Vzz. These counts move charge from anions to cations, so they compare only between sites with like neighbours, and to about 0.03 electron. A positive imbalance makes Vzz more positive, but uneven p orbitals, which aren't counted, often outweigh it.", "Where the asymmetry is near 1, Vzz's sign and axis say little."]}, "run_times": {"this_property": ["r²SCAN+rVV10 single point with electric field gradients (10 atoms, 144 k-points, spin-polarised): 44 s on 16 vCPUs (AMD EPYC).", "r²SCAN+rVV10 single point (10 atoms, 144 k-points, spin-polarised): 76 s on 16 vCPUs (Intel Xeon).", "Together these used 32 vCPU-minutes."]}}